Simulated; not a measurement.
{"film": "amorphous GeS₂", "guest": "In", "charge": "0", "method": "Plane-wave PAW DFT in our DFT code, at Γ, in fixed periodic cells with one added atom of the guest. Many starts were proposed by a learned potential, and r²SCAN found every structure here, with a cutoff of 330 eV, coarse grids and a held total spin. Energies are single points at those structures, with a free spin and the program's search for lower electronic states, in r²SCAN, r²SCAN+rVV10 and PBEsol at 570 eV, and in HSE06 and DD-PBE0 at 510 eV. (The cutoffs are smooth, and the program's warnings quote their upper ends, 10% higher.) Another method may prefer another site, spin or path than r²SCAN's. DD-PBE0 is PBE0 with 1/ε∞ of exact exchange, here 0.23. A full shell with a wide gap was tested for a magnetic state only in r²SCAN. There is no spin–orbit coupling, and no thermal or zero-point term. A cell's highest filled and lowest empty Kohn–Sham levels are given where they lie at the guest, shifted for its images, which can put them outside the gap.", "cells": "The film is modelled by 6 periodic cells, with no surface, which were chosen from 10 for a low energy and a wide gap. First a learned NEP potential quenched them from the melt at a median rate of about 0.5 K/ps under 0.3 GPa, and the learned PET-MAD-S 1.6 annealed those. r²SCAN, in an earlier build of our DFT code, then aged each by keeping whichever of over 100 local disturbances lowered it, and r²SCAN+rVV10 relaxed it to zero stress. This record uses 2 of them. ", "check_against_measurements": "This film and charge haven't been checked. In the method's main check, which it missed, singly charged ions' barriers in SiO₂ and As₂Se₃ were about a quarter too low. Six looser comparisons were from 56% too low to 31% too high, and four disputed or doubtful measurements were missed by factors of 2 to 9.", "known_errors": "Cells' barriers scatter by a median 21% of their mean. A missed chain leaves a barrier too high, and a missed site too low. Searched twice as hard from another seed, 11 barriers under 2.8 eV moved by a mean of 7% (37% at worst). Higher ones are usually too high: 11 moved by a mean of 12% (39% at worst), mostly downwards. The RPA, at r²SCAN's structures, differed from 113 full shells' barriers by a mean of 4%, and VASP's r²SCAN from 14 barriers by 1%. In cells four times as large, 9 barriers at charge +1 moved by a mean of 1.4%, and 3 other saddles weren't found again. Real films have rarer and deeper traps, and other defects, than a few small cells do.", "film_alone": {"atoms_in_a_cell": {"Ge": 34, "S": 68}, "density_g_per_cm3": 2.77, "r²SCAN_permittivity_at_Γ_as_a_median_of_three_cells": {"static": 6.29, "optical": 4.33}, "flaws_summed_over_these_cells": {"Ge with 2 bonds": 3, "Ge with 3 bonds": 2}}, "definitions": "A cell's barrier is the highest top on the lowest chain of hops found that takes the guest from its lowest site to a site at least 10 Å away, and counts from the lowest site. The search, in r²SCAN, pulled the guest from the low sites in many directions, ran elastic bands between some of them, converged the saddles that mattered, and relaxed to both sides of each. The other methods were run only at the first site and r²SCAN's one or two highest tops, so they can miss their own highest. It's that atom's own barrier, with no field and no other defect. The charge is the whole cell's, and the barrier has no correction for its images. The film's strain energy is that of its atoms as they stand, with the guest taken away, over the untouched film. Its lasting change compares the last site with the first, each emptied and relaxed. Two of the film's atoms count as bonded up to 0.33 Å over their covalent radii's sum, unless both are Si, Ge, B or P and they share two or more N, O or C neighbours. A bond is listed as broken or made only if their distance also changes by over 0.5 Å, and a metal's contacts with metals, Si or Ge aren't listed.", "this_charge's_mean_energy_over_the_stablest_at_mid-gap_eV": {"r²SCAN": 0.0, "HSE06": 0.0}, "methods_spread_percent_of_r²SCAN's": 10, "methods_agree_on_the_cells'_order": true, "rates": {"about": "log₁₀ of the rate a second of such a move, from each method's mean barrier, with an assumed prefactor of 10¹³ a second, no field, and the film and the charge unchanged. An error of 0.2 eV is 1.5 powers of ten at 400 °C.", "100 °C": {"r²SCAN": 0.0, "r²SCAN+rVV10": 0.0, "PBEsol": 0.2, "HSE06": -1.0, "DD-PBE0": -1.2, "r²SCAN's_slowest_and_fastest_cells": [-2.1, 2.1]}, "400 °C": {"r²SCAN": 5.8, "r²SCAN+rVV10": 5.8, "PBEsol": 5.9, "HSE06": 5.2, "DD-PBE0": 5.1, "r²SCAN's_slowest_and_fastest_cells": [4.6, 7.0]}}, "by_cell": {"cell 1": {"search": "136 pulls and 9 bands met 68 sites and 14 converged saddles, in 5,427 force calls, of which the last 3,781 gained little or nothing.", "r²SCAN": {"lowest_site": {"film's_bonds_changed": {"broken": {"Ge–S": 1}}, "neighbours_Å": "S 2.62, S 2.78, S 2.86, S 2.89, S 2.96", "guest's_Bader_charge_e": 1.04, "cell's_moment_μB": 1.0, "guest's_Hirshfeld_moment_μB": 0.43, "highest_filled_level": {"share_on_the_guest": 0.35}, "lowest_empty_level": {"share_on_the_guest": 0.38}, "film's_strain_energy_eV": 2.02, "atoms_within_3.6_Å_of_the_guest_xyz": "S 1.13 -1.84 1.50; S 2.00 -0.86 -1.73; S -1.78 1.03 1.99; S 1.78 2.12 0.81; S -2.12 -2.04 0.34; Ge -2.50 -1.08 2.31"}, "highest_top": {"distance_from_the_lowest_site_Å": 3.6, "film's_bonds_changed_since_then": "none", "neighbours_Å": "S 2.61, S 2.64, S 2.78, S 2.97, S 3.04", "guest's_Bader_charge_e": 0.99, "cell's_moment_μB": 1.0, "guest's_Hirshfeld_moment_μB": 0.21, "highest_filled_level": {"share_on_the_guest": 0.2}, "film's_strain_energy_eV": 2.23, "atoms_within_3.6_Å_of_the_guest_xyz": "S -0.83 -2.18 -1.17; S -1.07 1.32 2.02; S 1.93 -0.45 -1.96; S 2.06 2.04 0.62; S -0.48 2.31 -1.93; Ge 1.95 2.21 -1.77; Ge 0.38 3.06 1.60"}, "hops": [{"top_eV": 1.12, "neighbours_at_the_top_Å": "S 2.61, S 2.64, S 2.78, S 2.97, S 3.04", "next_site_eV": 0.55, "neighbours_there_Å": "S 2.91, S 3.00, S 3.04", "guest_moves_Å": 5.0, "film's_largest_move_Å": 0.8}, {"top_eV": 1.08, "neighbours_at_the_top_Å": "S 3.00, S 3.00, Ge 3.01", "next_site_eV": 0.46, "neighbours_there_Å": "S 2.98, Ge 3.12", "guest_moves_Å": 5.1, "film's_largest_move_Å": 0.5, "lesser_sites_passed": 1}, {"top_eV": 0.96, "neighbours_at_the_top_Å": "S 2.81", "next_site_eV": 0.88, "neighbours_there_Å": "S 2.84, S 2.99, S 3.01, S 3.04", "guest_moves_Å": 3.7, "film's_largest_move_Å": 0.5}], "film's_bonds_changed_at_the_end": "none", "lasting_change_in_the_film_eV": 0.0}}, "cell 2": {"search": "121 pulls and 7 bands met 51 sites and 15 converged saddles, in 4,574 force calls, of which the last 3,736 gained little or nothing.", "r²SCAN": {"lowest_site": {"film's_bonds_changed": "none", "neighbours_Å": "S 2.65, Ge 2.79, S 2.97, S 3.02", "guest's_Bader_charge_e": 0.82, "cell's_moment_μB": 1.0, "guest's_Hirshfeld_moment_μB": 0.37, "highest_filled_level": {"share_on_the_guest": 0.31}, "lowest_empty_level": {"share_on_the_guest": 0.33}, "film's_strain_energy_eV": 0.87, "atoms_within_3.6_Å_of_the_guest_xyz": "S -1.73 2.01 0.17; Ge 1.45 1.23 -2.04; S -1.52 -2.47 0.65; S -1.68 -0.20 -2.50; Ge -1.74 2.02 -2.07; S 3.21 -1.17 0.41"}, "highest_top": {"distance_from_the_lowest_site_Å": 11.5, "film's_bonds_changed_since_then": "none", "neighbours_Å": "S 2.96, S 2.97, S 3.07", "guest's_Bader_charge_e": 0.74, "cell's_moment_μB": 1.0, "film's_strain_energy_eV": 0.79, "atoms_within_3.6_Å_of_the_guest_xyz": "S 0.17 -2.47 -1.63; S 1.00 1.79 2.15; S -3.05 -0.26 0.07; S -1.33 2.14 -1.79; S 2.63 -1.11 1.34"}, "hops": [{"top_eV": 0.18, "neighbours_at_the_top_Å": "S 2.80", "next_site_eV": 0.08, "neighbours_there_Å": "S 2.94, S 3.04", "guest_moves_Å": 2.3, "film's_largest_move_Å": 0.4}, {"top_eV": 0.25, "top_is": "the highest point of a pull or a band, as no saddle converged", "neighbours_at_the_top_Å": "S 2.86, S 2.88", "next_site_eV": 0.06, "neighbours_there_Å": "S 2.92, S 3.07", "guest_moves_Å": 0.1, "film's_largest_move_Å": 1.0}, {"top_eV": 0.49, "neighbours_at_the_top_Å": "S 2.83, S 2.83, S 2.98", "next_site_eV": 0.35, "neighbours_there_Å": "S 2.89, S 3.00, S 3.03", "guest_moves_Å": 4.8, "film's_largest_move_Å": 1.0}, {"top_eV": 0.6, "neighbours_at_the_top_Å": "S 2.84, S 2.94, S 3.03", "next_site_eV": 0.26, "neighbours_there_Å": "S 2.78", "guest_moves_Å": 3.5, "film's_largest_move_Å": 0.8}, {"top_eV": 0.77, "neighbours_at_the_top_Å": "S 2.90", "next_site_eV": 0.24, "neighbours_there_Å": "none (the nearest is S at 3.07)", "guest_moves_Å": 4.3, "film's_largest_move_Å": 0.5, "lesser_sites_passed": 1}, {"neighbours_at_the_top_Å": "S 2.96, S 2.97, S 3.07", "next_site_eV": 0.58, "neighbours_there_Å": "S 2.94, S 3.03, S 3.06", "guest_moves_Å": 4.1, "film's_largest_move_Å": 0.8}], "film's_bonds_changed_at_the_end": "none", "lasting_change_in_the_film_eV": -0.37}}}, "doubts": ["Some of these results are doubtful; see the notes after them."], "notes_on_the_results": {"doubts": ["At the lowest site in cell 1, the guest binds to or undoes a flaw of the cell's own (Ge with 2 bonds), which may hold some of the charge, and may be rarer in a real film.", "At the highest top in cell 2, in r²SCAN, r²SCAN+rVV10 and PBEsol, a hole lies in the film, or in a new bond between its anions.", "At the highest top in cell 2, in HSE06 and DD-PBE0, much of the spin lies in the film, away from the guest.", "At the lowest site in cell 2, the guest binds to or undoes a flaw of the cell's own (Ge with 3 bonds), which may hold some of the charge, and may be rarer in a real film.", "In cell 2 a clearly lower chain also goes 10 Å, but was followed only as far as a shallow site, so the barrier may be too high."]}, "run_times": ["further relaxations at one charge, in r²SCAN at the searches' cutoff, in our DFT code, 2 runs (103 atoms): 143 to 157 s each on one H100.", "a stretch of the search for hops, in r²SCAN at the searches' cutoff, in our DFT code, 2 runs (103 atoms): 1,019 to 1,205 s each on one H100.", "bands that could complete a lower chain, in r²SCAN at the searches' cutoff, in our DFT code (103 atoms): 63 s on one H100.", "single points in r²SCAN, with the search for lower states, in our DFT code, 7 runs (102 to 103 atoms): 278 to 2,994 s each on 8 vCPUs (AMD EPYC 9755).", "single points in r²SCAN, then r²SCAN+rVV10, then PBEsol, with the search for lower states, in our DFT code, 6 runs (103 atoms): 451 to 1,027 s each on 8 vCPUs (AMD EPYC 9755).", "single points in HSE06, then DD-PBE0, with the search for lower states, in our DFT code, 6 runs (103 atoms): 33 to 57 s each on one H100.", "relaxations of the film with the guest taken out, in r²SCAN at the searches' cutoff, in our DFT code, 2 runs (102 atoms): 396 to 820 s each on 4 vCPUs (AMD EPYC 9755)."]}